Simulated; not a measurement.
{"step": "CH3CN* → CH3C* + N*", "face": "Ir(111)", "about": "Part of a network of reactions for the thermal atomic layer deposition of Ir on itself. The slab was cut from the crystal at rev-vdW-DF2's lattice (a = 3.859 Å), and is 11.1 Å thick, with its lowest 67% of atoms held. In rev-vdW-DF2's tests of this slab with Cl, CO and an adatom, a finer k-mesh than the energies' moved an energy of adsorption by up to 0.02 eV (1.0%), a wider cell (where the site was the same) by 0.05 eV (2.3%), and more held layers by 0.06 eV (2.9%), where the percentages are of those energies' mean size.", "method": "Plane-wave PAW DFT in our DFT code. rev-vdW-DF2 made the structures and vibrations, from starts that learned potentials proposed, and r²SCAN+rVV10, optB88-vdW and RPBE are single points on those structures. optB88-vdW is close kin to rev-vdW-DF2, so their agreement shows little, and RPBE has no dispersion, so it binds large fragments too weakly. A star marks what is adsorbed. Each fragment is alone in its cell on a clean face, where a film that grows is crowded and rough. Energies are electronic, with no zero-point energy unless they say so. The slab is Ir96, with its lowest 64 atoms held, in a cell of 1.03 nm² by 27.5 Å, with a dipole correction. Its k-mesh is 2×2 shifted for structures and 3×3 shifted for energies, which are extrapolated from a Gaussian smearing of 0.2 eV. Each energy had a search for lower electronic states. rev-vdW-DF2's also tested for a magnet, and the other methods have spin only where it found one. Wavenumbers are with the slab held still, so by the reduced mass the stretch of a bond to one of its atoms is too low, by up to about half where that atom is much the lighter. Reactants and products are each at their lowest found, and apart, from runs that aren't among those timed here. Free molecules and solids were relaxed in rev-vdW-DF2 too, in cells and meshes of their own, and each method has one cutoff for them and the slab. Atoms count as bonded within 1.22 times the sum of their covalent radii plus 0.1 Å, and hollows of different stacking aren't told apart.", "search": "The learned potential PET-MAD began 18 scans and 40 guesses with the bonds half made, and refined the lowest, which it also tried at 24 other places. Another learned potential climbed from 32 copies of the lowest tops. DFT tried 3 of the lowest paths, and a lower one may exist. Moves between sites and conformers are taken to be faster than the step. One calculator jumped between all these structures, which is the likely cause of any warning on its trajectory's energy.", "known_errors": ["Against 15 barriers of small molecules on Ru, Rh, Ir and NiAl, derived from measurements (three are those of functionals that match molecular beams, one of them RPBE), the mean absolute error was 0.41 eV (46% of the mean size) in rev-vdW-DF2, 0.50 (55%) in r²SCAN+rVV10, 0.35 (39%) in optB88-vdW and 0.16 (18%) in RPBE. On average rev-vdW-DF2 put the 7 from the gas 0.56 eV (77%) too low, the 5 splittings on the surface 0.29 eV (31%) too low and the 3 recombinations 0.28 eV (22%) too high. In rev-vdW-DF2, 29 differences between them of over 0.2 eV (0.87 on average) were 58% off, and 86% had the right sign. So rev-vdW-DF2 missed our pass mark (0.2 eV and 25%, with differences under 50% off and 85% right in sign). RPBE met it. Trends between faces are barely tested. No measured case had a halogen, a precursor or a large ligand, or was on Mo or a silicide.", "A random 162 steps were searched again on PET-MAD alone, about three times as hard and from another seed. In rev-vdW-DF2 its top was over 0.1 eV lower (about 14% of a typical barrier) in 24, and that much higher in 11. Only 10 of the lower ones were converged saddles that lead to the products, and those were at most 0.5 eV lower.", "As a test of the program alone, VASP made r²SCAN+rVV10 single points on the same structures for 1099 steps of smaller fragments without spin. Its barriers differed from our DFT code's by a mean 0.004 eV (0.6% of their mean size), and by at most 0.03."], "outcome": "The top is a saddle that was converged on DFT's forces, with a negative curvature along its mode. DFT relaxations from its two sides gave the structures before and after it. Those could stop at 0.05 eV/Å, so either may be a shelf and no true minimum.", "top_above_the_reactants_eV": {"rev-vdW-DF2": 0.9, "r²SCAN+rVV10": 0.92, "optB88-vdW": 0.98, "RPBE": 0.96, "range": "0.08 eV, 9% of their mean size (0.08 eV without RPBE)"}, "top_above_the_free_molecule_eV": {"rev-vdW-DF2": -0.45, "r²SCAN+rVV10": -0.68, "optB88-vdW": -0.25, "RPBE": 0.57, "range": "1.25 eV, 256% of their mean size (0.43 eV without RPBE)", "signs": "differ, but only by RPBE's"}, "reaction_energy_eV": {"rev-vdW-DF2": -0.92, "r²SCAN+rVV10": -1.0, "optB88-vdW": -0.85, "RPBE": -0.84, "range": "0.16 eV, 18% of their mean size (0.15 eV without RPBE)", "signs": "agree"}, "rates": {"about": "By transition-state theory, at kT/h over the highest in free energy of the top and the two sides, with no tunnelling, diffusion or count of equivalent paths. Where two fragments meet, a constant is per site, and is to be multiplied by both coverages. The adsorbate's atoms vibrate harmonically on a rigid slab, with imaginary modes and those under 50 cm⁻¹ raised to that, which understates the entropy of what is loosely bound.", "°C": [200, 300, 400], "forward": {"rev-vdW-DF2_zero_point_change_to_the_top_eV": -0.07, "rev-vdW-DF2_prefactor_over_the_top_at_300_°C_per_s": "1.7e+13", "log10_rate_constant_per_s": {"rev-vdW-DF2": [4.3, 5.9, 7.1], "r²SCAN+rVV10": [4.1, 5.7, 6.9], "optB88-vdW": [3.5, 5.3, 6.5], "RPBE": [3.7, 5.4, 6.6], "range": [0.8, 0.6, 0.6], "range_without_RPBE": [0.8, 0.6, 0.6]}}, "backward": {"rev-vdW-DF2_zero_point_change_to_the_top_eV": -0.04, "rev-vdW-DF2_prefactor_over_the_top_at_300_°C_per_s": "3.2e+13", "log10_rate_constant_per_s": {"rev-vdW-DF2": [-5.5, -2.1, 0.3], "r²SCAN+rVV10": [-6.6, -3.0, -0.5], "optB88-vdW": [-5.5, -2.2, 0.2], "RPBE": [-5.2, -1.9, 0.4], "range": [1.4, 1.1, 0.9], "range_without_RPBE": [1.1, 0.9, 0.8]}}, "from_the_gas": {"about": "Of an ideal gas that is trapped at every collision, and then either leaves or takes this step, on 15 sites a nm².", "collisions_per_site_and_s_at_10_Pa": [13000.0, 11000.0, 11000.0], "log10_chance_per_collision": {"rev-vdW-DF2": [0.0, -0.2, -0.5], "r²SCAN+rVV10": [0.0, 0.0, 0.0], "optB88-vdW": [-1.1, -1.5, -1.8], "RPBE": [-9.8, -8.7, -7.9], "range": [9.8, 8.7, 7.9], "range_without_RPBE": [1.1, 1.5, 1.8]}}}, "in_rev-vdW-DF2": {"apart": {"CH3CN*": "C to 2 Ir; N to 2 Ir", "CH3C*": "C to 3 Ir", "N*": "N to 3 Ir"}, "along_the_path": {"before": {"eV_against_the_top_on_the_structures_mesh": -0.83, "parting_C5–N6_Å": 1.34, "bonded": "C to 2 Ir; N to 2 Ir"}, "top": {"eV_against_the_top_on_the_structures_mesh": 0.0, "parting_C5–N6_Å": 1.71, "bonded": "C to 3 Ir; N to 3 Ir"}, "after": {"eV_against_the_top_on_the_structures_mesh": -0.52, "parting_C5–N6_Å": 2.29, "bonded": "C to 3 Ir; N to 3 Ir"}}, "at_the_top": {"bonds_to_the_slab_Å": {"C5–Ir(s)": [2.09, 2.11, 2.11], "N6–Ir(s)": [1.98, 2.07, 2.07]}, "own_bonds_Å": {"C1–H2": 1.1, "C1–H3": 1.1, "C1–H4": 1.1, "C1–C5": 1.5, "C5–N6": 1.71}, "bader_charge_e": -0.73, "bader_charges_e": {"C1": 0.05, "H2": 0.05, "H3": 0.04, "H4": 0.04, "C5": -0.18, "N6": -0.74}, "work_function_eV": {"clean": 5.75, "with_it": 5.24}, "d_band_centre_of_the_bonded_atoms_when_clean_eV": -2.13, "largest_move_of_a_slab_atom_Å": 0.19, "wavenumbers_cm-1": "488i 36 139 202 302 306 405 427 534 976 984 1087 1337 1402 1407 2943 3011 3022", "structure_Å": "C1 0.00 0.00 2.91; H2 0.07 -0.91 3.52; H3 0.86 0.65 3.13; H4 -0.92 0.55 3.16; C5 -0.01 -0.34 1.45; N6 -0.02 -2.05 1.31; Ir(s) -1.48 -1.13 0.16; Ir(s) 1.45 -1.15 0.15; Ir(s) -0.02 1.23 0.06; Ir(s) -0.01 -3.59 0.08"}}, "notes": ["No barrier was sought between the gas and its adsorbed state."], "run_times": ["a search for a fragment's poses with the learned potential PET-MAD (102 atoms): 522 s on 16 vCPUs (AMD EPYC).", "a search for a step's saddles with the learned potential PET-MAD (102 atoms): 1,397 s on 16 vCPUs (Intel Xeon).", "rev-vdW-DF2 search for a saddle and its ends in our DFT code, with the learned potential PET-MAD choosing the steps (102 atoms): 2,381 s on 16 vCPUs (Intel Xeon).", "rev-vdW-DF2 relaxation of a slab in our DFT code (96 atoms): 58 s on 16 vCPUs (AMD EPYC).", "rev-vdW-DF2 single point on a slab in our DFT code, with a search for lower electronic states, 3 runs (96 to 102 atoms): 30 to 959 s each on 16 vCPUs (AMD EPYC, Intel Xeon).", "r²SCAN+rVV10 single point on a slab in our DFT code, with a search for lower electronic states, 2 runs (96 to 102 atoms): 206 to 232 s each on 16 vCPUs (AMD EPYC).", "optB88-vdW single point on a slab in our DFT code, with a search for lower electronic states, 2 runs (96 to 102 atoms): 52 to 186 s each on 16 vCPUs (AMD EPYC, Intel Xeon).", "RPBE single point on a slab in our DFT code, with a search for lower electronic states, 2 runs (96 to 102 atoms): 39 to 91 s each on 16 vCPUs (AMD EPYC, Intel Xeon).", "searches for saddles and their ends with a learned potential, and not DFT (102 atoms): 13 s on one shared H100.", "rev-vdW-DF2 force constants of an adsorbate by finite differences in our DFT code (102 atoms): 900 s on 16 vCPUs (AMD EPYC)."]}